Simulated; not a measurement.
{"formula": "LaCu2SnSb", "space_group": "P4/nmm", "property": "relaxed structure and formation energy", "method": {"name": "r²SCAN", "program": "dft", "known_error": "On compounds other than oxides and halides in our tests, it missed measured formation enthalpies by 0.06 eV per atom and volumes by 1.6% on average. Its competing phases and elements may have used any of our builds. Put on one zero, their energies agreed within 0.13 meV per atom in nine of ten, but about one magnetic run in fifty ended in another state."}, "notes": ["A learned potential took the relaxation's first steps, and DFT finished it. No distortion of lower symmetry was looked for, except any that an order of spins or orbitals brings, so the crystal may be unstable against one.", "The values with spin–orbit coupling rest on a further run, with no atom moved. All the others leave it out.", "The hull is built from a list of measured and predicted phases of these elements, in the same method. Most of those were relaxed by a learned potential and then loosely by DFT, which in a few left the potential's cell as it was.", "In our tests the cohesive energies of 22 transition metals missed by 0.4 eV per atom on average, and a compound carries its elements' errors in proportion.", "The states at the Fermi level are averaged over about 0.1 eV.", "A label such as Cu1 counts that element's sites, in the structure's order.", "Our list of phases has no other structure of this formula, so none was compared.", "r²SCAN puts grey tin, the reference for Sn, about 0.1 eV per atom too far below white tin, the metal (against the real difference in Mehl et al., arXiv:2010.07168). So a metal's formation energy can be about 0.1 eV too high for each Sn atom, as our fit to measured intermetallics also finds, with a wide scatter. That changes its energy above the hull only where elemental Sn is a competing phase."], "values": {"formation_energy_eV_per_atom": -0.596, "energy_above_hull_meV_per_atom": 17, "cohesive_energy_eV_per_atom": 4.1, "band_gap_eV": 0.0, "states_at_fermi_level_per_eV_per_atom": 0.1, "unenhanced_sommerfeld_coefficient_mJ_per_K2_per_mol_of_atoms": 0.24, "density_g_per_cm3": 7.82, "volume_Å3_per_atom": 21.51, "magnetic_order": "none", "formation_energy_with_spin_orbit_eV_per_atom": -0.595, "band_gap_with_spin_orbit_eV": 0.0, "states_at_fermi_level_with_spin_orbit_per_eV_per_atom": 0.1, "dimensions_of_bonding": 3, "is_polar": false, "nearest_neighbours_Å": {"Cu–Sb": 2.53, "Cu–Sn": 2.66, "La–Sb": 3.39}, "neighbours": {"La": "4 Sb at 3.39 Å, 8 Cu (4 at 3.42 and 4 at 3.46 Å) and 4 Sn at 3.54 Å [1 more Sb at 4.05 Å]", "Cu1": "4 Sb at 2.65 Å, 4 Cu at 3.16 Å and 4 La at 3.46 Å", "Cu2": "1 Sb at 2.53 Å, 4 Sn at 2.66 Å and 4 La at 3.42 Å", "Sn": "4 Cu at 2.66 Å, 4 Sn at 3.16 Å and 4 La at 3.54 Å [distorted cuboctahedron]", "Sb": "5 Cu (1 at 2.53 and 4 at 2.65 Å) and 4 La at 3.39 Å [1 more La at 4.05 Å]"}, "lowest_mixture_of_other_formulas": [{"formula": "LaSb", "space_group": "Fm-3m", "share_of_atoms": 0.4, "formation_energy_eV_per_atom": -1.534, "structure_is_from": "the Materials Project"}, {"formula": "Cu", "share_of_atoms": 0.4}, {"formula": "Sn", "share_of_atoms": 0.2}], "energy_above_that_mixture_meV_per_atom": 17}, "structure": {"origin_choice": 2, "cell": {"a": 4.471, "c": 10.761}, "sites": [["La", "2c", 0.25, 0.25, 0.2449], ["Cu", "2a", 0.75, 0.25, 0], ["Cu", "2c", 0.25, 0.25, 0.6333], ["Sn", "2b", 0.75, 0.25, 0.5], ["Sb", "2c", 0.25, 0.25, 0.8684]], "relaxed_in": "r²SCAN", "before_relaxation": {"source": "a calculated one from the Open Quantum Materials Database", "space_group": "P4/nmm", "origin_choice": 2, "cell": {"a": 4.489, "c": 10.774}, "sites": [["La", "2c", 0.25, 0.25, 0.2431], ["Cu", "2a", 0.75, 0.25, 0], ["Cu", "2c", 0.25, 0.25, 0.6341], ["Sn", "2b", 0.75, 0.25, 0.5], ["Sb", "2c", 0.25, 0.25, 0.8687]]}}, "notes_on_the_results": {"notes": ["The formation energy is relative to double hcp La, fcc Cu, grey Sn and rhombohedral Sb.", "No lower state came from starting with parallel spins.", "It has no gap, as the valence and conduction bands overlap, by at least 0.45 eV.", "With spin–orbit coupling it has no gap, as the valence and conduction bands overlap by at least 0.32 eV. Without it there is none, as they overlap by at least 0.45 eV. The two overlaps come from different k-points, so a change in them needn't all be the coupling's."]}, "run_times": {"relaxation_and_ground_state": ["The learned potential PET-MAD, first guess at the structure, which DFT may not use (10 atoms): 15 s on 4 vCPUs (AMD EPYC).", "r²SCAN single point, 5 runs (10 atoms): from 11 s (144 k-points, light settings) to 19 s (384 k-points) on 4 vCPUs (AMD EPYC), summing to 74 s.", "r²SCAN relaxation (10 atoms, 192 k-points, 5 steps): 13 s on 16 vCPUs (AMD EPYC).", "r²SCAN single point with band energies, 2 runs (10 atoms, 200 k-points): 14 s (bands at 121 k-points) and 21 s (bands at 338 k-points) on 16 vCPUs (AMD EPYC).", "r²SCAN single point with band energies (10 atoms, 200 k-points, bands at 34 k-points): 18 s on 4 vCPUs (AMD EPYC).", "r²SCAN single point with density of states (10 atoms, 147 k-points, 1,176-point k-mesh for the density of states): 11 s on 16 vCPUs (AMD EPYC).", "r²SCAN+SOC single point with density of states (10 atoms, 147 k-points, 1,176-point k-mesh for the density of states): 29 s on 16 vCPUs (AMD EPYC).", "r²SCAN+SOC single point with band energies (10 atoms, 147 k-points, bands at 12 k-points): 13 s on 16 vCPUs (AMD EPYC).", "Together these used 34 vCPU-minutes."]}}